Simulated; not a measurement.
{"formula": "Sr3In9Al2", "space_group": "Immm", "property": "optical response and colour of a metal", "method": {"name": "r²SCAN", "program": "dft", "known_error": "In our tests on 21 metals, its reflectance near 633 nm missed the measured one by 4 percentage points in the median, but by 19 to 28 in copper, TiN and AuAl₂, and in an earlier test by 38 in VN."}, "notes": ["The spectrum is that of independent particles, without local fields or spin–orbit coupling. The free electrons' damping isn't calculated, but taken as 0.1 eV. The transitions between bands are smeared by 0.1 eV, and their lifetimes, which would smooth peaks and dips, are left out.", "A reflectance is a flat surface's at normal incidence, and the colour is that of its mirror reflection in daylight. They and ε are means over polarisations. The film is free-standing and has that mean ε, and the sunlight is AM1.5G. The sphere is far smaller than the wavelength, and a value for a range is a mean over photon energy. The dip is the lowest clear local minimum from 390 to 750 nm, and its place is only rough.", "The lowest plasmon is taken as the first energy at which ε₁ rises through zero with an ε₂ under 2, or under 5 if that zero is sharp. The strongest peak of energy loss can lie far higher. Over 8 eV ε₁ often grazes zero, so the plasmon can be many eV wide, and another zero could have counted. Its energy hasn't been tested against measurement."], "values": {"unscreened_plasma_energy_of_free_electrons_eV": 4.73, "least_unscreened_plasma_energy_over_polarisations_eV": 4.43, "polarisation_of_plasmon_and_onset": "along a", "lowest_plasmon_eV": 11.21, "interband_onset_eV": null, "reflectance_percent": {"450 nm": 70, "550 nm": 69, "633 nm": 65, "650 nm": 64}, "permittivity_at_633_nm": {"ε1": -7.9, "ε2": 29}, "dip_in_reflectance": {"wavelength_nm": 690, "reflectance_percent": 64}, "interband_ε2": {"0.5 eV": 82, "0.75 eV": 49, "1 eV": 40, "1.25 eV": 35, "1.5 eV": 29, "2 eV": 29, "3 eV": 12, "5 eV": 3.3}, "plasmonic_quality_−ε1/ε2_at_633_nm": 0.27, "colour_CIELAB": {"L*": 86, "a*": -1, "b*": -1, "C*": 2}, "sunlight_absorbed_by_an_opaque_piece_percent": 30, "daylight_through_a_10_nm_film_percent": 16, "width_of_hyperbolic_range_eV": 0.0, "absorption_of_a_small_sphere_in_water_um2_per_um3": {"400 to 700 nm": 12, "700 to 1350 nm": 4.2}, "mean_interband_ε2_from_800_to_2500_nm": 43}, "structure": {"cell": {"a": 4.855, "b": 11.317, "c": 13.807}, "sites": [["Sr", "2a", 0, 0, 0], ["Sr", "4i", 0, 0, 0.3142], ["In", "2d", 0.5, 0, 0.5], ["In", "8l", 0, 0.2779, 0.1392], ["In", "8l", 0, 0.3718, 0.3436], ["Al", "4h", 0, 0.2045, 0.5]], "relaxed_in": "r²SCAN", "starting_structure": "a calculated one from the Alexandria database"}, "ground_state": {"method": "r²SCAN", "program": "dft", "energy_above_hull_meV_per_atom": 57, "magnetic_order": "none"}, "notes_on_the_results": {"notes": ["The free electrons' plasma energy is 4.73 eV (5.1 along a, 4.4 along b and 4.7 along c). The plasmon is given for light polarised along a, where the crystal conducts best. With the transitions between bands, the lowest plasmon lies at 11.21 eV, where that polarisation's ε₁ rises through zero and ε₂, with the free electrons' part, is 0.18.", "For light polarised along a, the ε₂ of the transitions between bands is already over 1 at 0.3 eV, the lowest energy that is looked at, so no onset is given. A clear window, in which it stays under 1 just above the plasmon, is looked for only where the plasmon lies under 5 eV.", "At 633 nm, depending on the polarisation, it reflects 63% along a, 65% along b and 66% along c, a contrast of 2 points by the unrounded values.", "The absorption of a small sphere of it in water has no strong, clear peak between 0.5 and 5 eV, but rises to 134 μm² per μm³ by 5 eV. The sphere's plasmon needs ε₁ near −3.5 and a small ε₂."]}, "run_times": {"this_property": ["r²SCAN single point with independent-particle optics (14 atoms, 160 k-points, 80-point k-mesh for the optics, 197 bands, k·p interpolation between the k-points): 2.8 min on 4 vCPUs (AMD EPYC)."]}}